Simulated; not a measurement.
{"material": "amorphous SiO₂/largely crystalline HfO₂ with an oxide layer of 75% Tb and 25% Ti", "family": "dipole layers between amorphous silica and largely crystalline hafnia", "design": {"dopant": "Ti", "codopant": "Tb", "share": 75}, "added_cations_1e14_per_cm2": {"Tb": 5.44, "Ti": 1.81}, "method": "Learned potentials made this structure. NEP89 quenched the two films, and PET-MAD relaxed them, and then, with every mass set to 25 u, melted the middle of the stack at 5000 K, held it at 3200 K for 4.5 ps, cooled it to 1400 K in 9 ps and then to 100 K, and relaxed it. r²SCAN in our DFT code at 500 eV (PAW, Γ point, dipole correction) then relaxed it for up to 12 steps, towards 0.12 eV/Å. Atoms tagged 0 stayed where the potentials put them, and those tagged 2 moved as one body. The undoped stacks' and crystalline oxides' values were calculated beforehand in our DFT code, with the same PAW files. A threshold shift is the vacuum step of a blank, which is the same stack with a layer of HfO₂, less this stack's. The learned potential is poor for open 4f shells, so it melted Y in place of Tb, and only the DFT relaxation tells the two apart. There Tb is trivalent, with its 4f electrons held in the core, so their levels are left out of the gap.", "check_against_measurements": "This method missed its check: for six elements, differences between mean shifts were 0.32 V off, where 0.25 was allowed and predicting no change gives 0.44. That supports a large change's direction, and not its size. The other quantities are unchecked. No measured shift was compared for Tb. Measured with Ti alone, in other stacks: about +0.25 V for 1 nm of its oxide (Maeng et al., Applied Physics Letters 96, 082905, 2010).", "limits": "There is no silicon channel, gate metal or fixed charge, and the layer was put at the interface by hand. The potentials have no explicit long-range electrostatics. PET-MAD's energies favour large dipoles more than r²SCAN's do, so it probably exaggerates differences between layers. The slab's free faces can set its gap. The melt's height is fixed by an assumed volume for each oxide, which the added thickness mostly repeats.", "note": "This is one small glass. Its step scatters from glass to glass by 0.6 to 1.2 V, depending on the layer, so only the mean of many is a prediction. A state's shares are as our DFT code divides it among the atoms, and another division would give other shares.", "caution": "Some of these results are doubtful; see the notes after them.", "zero_of_the_shifts": "The blank only adds HfO₂ to HfO₂, which should shift nothing, yet its vacuum step lies 0.26 ± 0.05 V from that of the stack with no layer, for an unknown cause. So the zero of these shifts is unsure by about that much, and those from the blank were mostly more negative than the measured ones. This layer's mean shift is negative from the blank and positive from the stack with no layer, so the calculation doesn't show which way it moves a threshold.", "threshold_shift_of_all_cells_V": {"mean": -0.257, "standard_error": 0.068, "cells": 128, "mean_from_the_stack_with_no_layer": 0.008}, "r2SCAN": {"vacuum_step_hafnia_less_silica_eV": -2.448, "slab_gap_eV": 2.552, "highest_filled_state_shares": {"Si": 0.03, "O": 0.94, "Hf": 0.0, "Ti": 0.0, "Tb": 0.02}, "lowest_empty_state_shares": {"Si": 0.0, "O": 0.21, "Hf": 0.05, "Ti": 0.73, "Tb": 0.01}, "threshold_shift_V": 0.531, "largest_force_left_eV_per_angstrom": 0.083, "dopants": {"Tb": {"effective_coordination_number": 5.11, "oxygen_bond_angstrom": 2.281, "share_of_its_oxygens_on_Si": 0.37, "share_of_its_oxygens_on_Hf": 0.77}, "Ti": {"effective_coordination_number": 5.27, "oxygen_bond_angstrom": 1.93, "share_of_its_oxygens_on_Si": 0.17, "share_of_its_oxygens_on_Hf": 0.83}}, "Si_O_Si_bridges": 42, "oxygens_on_one_Si": 12, "O_O_bonds": 0}, "structure_from_the_learned_potentials": {"cell_angstrom": [10.5, 10.5, 29.0], "elements": "Si Si O O Si O Si O O O O O Si O O O Si O O O O Si O O Si O O O O O Si O O O O O O Si O O Si O O O Si O O O O O O Si O Si O O O Si O Si Si O Si Si Si Si Si O Si O Si O O O O Hf O Hf O O Hf O O Hf Hf Hf O Hf Hf O Hf O O O O O O O O Hf Hf O O O Hf Hf O Hf O O O O O Hf O O Hf Hf O O O Hf O O O O O Hf O O O Hf Hf O O O O Hf Hf Hf O O O O Ti O O O O Tb O O O O Tb Tb Tb Tb O O O O Ti Tb O", "tags": "111011001010100101001111001110011000111011100111001000000111101000000110222122221111121121111222212122212212221121122211112111211122212211212121111111111111111111111", "positions_angstrom": [[9.35, 6.72, 11.361], [0.317, 4.024, 11.705], [9.594, 7.454, 9.93], [8.092, 8.083, 7.65], [0.114, 2.476, 8.954], [8.052, 9.774, 10.166], [3.524, 4.917, 7.675], [3.116, 3.634, 6.731], [10.499, 9.143, 14.529], [4.098, 6.416, 5.183], [5.095, 2.833, 11.14], [0.769, 2.7, 5.754], [0.349, 8.368, 13.138], [2.774, 8.664, 6.153], [2.64, 6.227, 7.316], [7.554, 1.795, 9.69], [5.498, 5.743, 5.816], [0.23, 3.518, 10.179], [1.29, 6.825, 5.228], [4.812, 10.078, 5.747], [5.43, 9.951, 10.081], [4.586, 4.225, 10.539], [3.345, 4.597, 14.567], [3.207, 0.672, 10.637], [6.309, 0.128, 5.942], [5.06, 5.32, 7.322], [6.621, 8.735, 12.085], [4.016, 4.896, 11.954], [3.529, 4.466, 9.273], [6.863, 2.955, 7.385], [2.055, 2.389, 6.71], [5.01, 1.744, 8.866], [1.364, 9.189, 12.255], [10.346, 6.828, 7.569], [1.585, 2.335, 8.269], [8.13, 5.674, 8.663], [9.175, 5.721, 18.046], [8.599, 0.769, 10.395], [9.964, 3.076, 12.697], [6.619, 6.899, 5.76], [8.887, 2.061, 13.283], [10.017, 1.107, 9.665], [6.554, 7.558, 9.756], [3.594, 10.123, 8.182], [2.75, 7.057, 5.922], [7.911, 5.982, 11.312], [5.892, 4.993, 9.999], [4.911, 10.314, 13.243], [6.418, 1.572, 5.182], [9.166, 7.465, 5.328], [8.511, 1.052, 12.026], [3.431, 10.082, 6.576], [10.021, 4.987, 5.817], [7.791, 7.989, 6.042], [2.642, 0.963, 6.212], [6.151, 4.342, 5.208], [6.517, 0.387, 7.527], [6.642, 8.994, 10.508], [9.464, 7.907, 12.431], [4.245, 0.411, 9.459], [3.185, 4.025, 13.055], [9.66, 3.036, 7.738], [7.07, 6.018, 9.913], [9.029, 7.041, 8.489], [10.364, 6.546, 5.958], [6.956, 3.012, 5.752], [6.589, 1.735, 8.412], [8.534, 3.008, 5.355], [9.867, 3.431, 6.163], [10.422, 5.572, 11.676], [5.917, 9.004, 13.532], [7.341, 9.453, 5.489], [5.939, 7.42, 23.812], [8.332, 9.168, 21.804], [3.132, 0.419, 23.759], [8.012, 5.869, 16.394], [5.61, 2.169, 22.0], [9.749, 0.416, 22.29], [5.939, 0.42, 23.812], [3.082, 9.17, 21.802], [2.551, 9.81, 16.562], [2.119, 0.072, 18.548], [7.128, 3.701, 19.638], [8.604, 2.187, 19.573], [8.159, 9.484, 19.732], [7.083, 9.168, 23.389], [9.034, 9.067, 18.053], [5.534, 4.227, 18.547], [4.497, 7.419, 22.285], [3.972, 8.741, 17.88], [10.384, 7.522, 18.231], [7.148, 0.857, 16.83], [5.081, 7.698, 13.952], [5.61, 5.668, 22.0], [3.081, 2.17, 21.802], [0.69, 0.416, 23.815], [3.081, 5.672, 21.803], [0.934, 6.168, 16.859], [8.38, 3.92, 23.764], [7.537, 2.62, 15.827], [1.835, 5.666, 23.39], [5.939, 3.92, 23.813], [0.36, 9.168, 22.002], [4.301, 0.256, 20.017], [7.084, 5.668, 23.39], [1.835, 2.167, 23.39], [6.105, 6.955, 16.618], [7.084, 2.168, 23.39], [0.689, 3.917, 23.818], [3.13, 3.919, 23.758], [4.247, 7.43, 20.112], [9.256, 7.411, 20.088], [8.331, 2.17, 21.805], [3.022, 9.153, 19.667], [9.574, 0.439, 20.171], [3.131, 7.42, 23.761], [9.747, 7.417, 22.29], [4.498, 3.92, 22.286], [9.588, 3.927, 20.208], [6.401, 8.948, 18.739], [4.239, 0.514, 16.642], [2.826, 5.708, 19.643], [0.359, 5.667, 22.003], [7.53, 2.87, 13.665], [8.949, 4.331, 15.65], [7.12, 0.764, 19.544], [0.359, 2.167, 22.005], [3.584, 2.135, 15.539], [1.609, 7.466, 19.41], [4.902, 2.353, 18.261], [0.691, 7.417, 23.815], [1.836, 9.166, 23.389], [9.747, 3.917, 22.291], [6.656, 4.254, 16.835], [8.38, 7.419, 23.764], [8.381, 0.418, 23.762], [9.206, 2.558, 17.726], [5.645, 0.388, 18.121], [4.499, 0.42, 22.287], [8.264, 5.442, 19.824], [5.61, 9.17, 21.999], [0.775, 8.864, 16.983], [8.331, 5.671, 21.805], [4.176, 4.106, 20.125], [0.798, 7.483, 15.53], [5.566, 2.424, 15.153], [0.955, 6.965, 13.811], [9.243, 7.387, 16.01], [2.376, 0.575, 14.974], [8.745, 9.748, 15.776], [7.059, 9.406, 14.591], [4.106, 5.764, 17.993], [6.51, 6.14, 19.128], [2.283, 2.766, 16.938], [0.378, 3.958, 17.215], [2.789, 0.186, 12.649], [4.18, 6.516, 15.363], [2.892, 2.194, 19.226], [2.672, 8.057, 15.552], [3.547, 2.408, 13.364], [9.111, 1.366, 14.749], [1.747, 3.896, 12.38], [5.403, 7.429, 18.286], [5.735, 1.878, 12.884], [1.654, 4.223, 19.109]]}, "structure_after_r2SCAN": {"cell_angstrom": [10.5, 10.5, 29.0], "elements": "Si Si O O Si O Si O O O O O Si O O O Si O O O O Si O O Si O O O O O Si O O O O O O Si O O Si O O O Si O O O O O O Si O Si O O O Si O Si Si O Si Si Si Si Si O Si O Si O O O O Hf O Hf O O Hf O O Hf Hf Hf O Hf Hf O Hf O O O O O O O O Hf Hf O O O Hf Hf O Hf O O O O O Hf O O Hf Hf O O O Hf O O O O O Hf O O O Hf Hf O O O O Hf Hf Hf O O O O Ti O O O O Tb O O O O Tb Tb Tb Tb O O O O Ti Tb O", "tags": "111011001010100101001111001110011000111011100111001000000111101000000110222122221111121121111222212122212212221121122211112111211122212211212121111111111111111111111", "positions_angstrom": [[9.261, 6.778, 11.365], [0.325, 4.139, 11.64], [9.564, 7.473, 9.933], [8.092, 8.083, 7.65], [0.128, 2.534, 8.953], [8.068, 9.824, 10.159], [3.524, 4.917, 7.675], [3.116, 3.634, 6.731], [10.444, 9.434, 14.32], [4.098, 6.416, 5.183], [5.101, 2.927, 11.093], [0.769, 2.7, 5.754], [0.258, 8.59, 12.956], [2.774, 8.664, 6.153], [2.64, 6.227, 7.316], [7.543, 1.826, 9.693], [5.498, 5.743, 5.816], [0.262, 3.655, 10.112], [1.29, 6.825, 5.228], [4.812, 10.078, 5.747], [5.436, 10.025, 10.047], [4.582, 4.307, 10.487], [3.314, 4.781, 14.502], [3.211, 0.772, 10.595], [6.309, 0.128, 5.942], [5.06, 5.32, 7.322], [6.578, 8.838, 12.051], [4.069, 5.052, 11.888], [3.486, 4.494, 9.268], [6.863, 2.955, 7.385], [2.055, 2.389, 6.71], [5.004, 1.784, 8.832], [1.205, 9.41, 12.006], [10.346, 6.828, 7.569], [1.585, 2.335, 8.269], [8.13, 5.674, 8.663], [9.046, 6.144, 17.878], [8.599, 0.822, 10.401], [10.038, 3.108, 12.606], [6.619, 6.899, 5.76], [8.86, 2.224, 13.202], [10.031, 1.201, 9.727], [6.547, 7.623, 9.727], [3.594, 10.123, 8.182], [2.75, 7.057, 5.922], [7.828, 6.039, 11.308], [5.861, 5.062, 9.9], [4.765, 10.391, 13.168], [6.418, 1.572, 5.182], [9.166, 7.465, 5.328], [8.472, 1.13, 12.028], [3.431, 10.082, 6.576], [10.021, 4.987, 5.817], [7.791, 7.989, 6.042], [2.642, 0.963, 6.212], [6.151, 4.342, 5.208], [6.517, 0.387, 7.527], [6.639, 9.063, 10.469], [9.354, 7.994, 12.406], [4.239, 0.46, 9.424], [3.201, 4.222, 12.969], [9.66, 3.036, 7.738], [7.044, 6.073, 9.872], [9.029, 7.041, 8.489], [10.364, 6.546, 5.958], [6.956, 3.012, 5.752], [6.589, 1.735, 8.412], [8.534, 3.008, 5.355], [9.867, 3.431, 6.163], [10.329, 5.648, 11.734], [5.848, 9.158, 13.466], [7.341, 9.453, 5.489], [5.809, 7.884, 23.661], [8.201, 9.632, 21.654], [3.001, 0.883, 23.609], [7.921, 6.268, 16.189], [5.48, 2.633, 21.85], [9.618, 0.88, 22.139], [5.808, 0.884, 23.662], [2.952, 9.634, 21.652], [2.473, 10.201, 16.444], [1.993, 0.472, 18.397], [7.032, 4.144, 19.474], [8.498, 2.643, 19.43], [8.082, 9.934, 19.58], [6.953, 9.632, 23.239], [8.946, 9.484, 17.905], [5.447, 4.67, 18.395], [4.367, 7.883, 22.135], [3.868, 9.141, 17.759], [10.28, 7.934, 18.059], [7.077, 1.241, 16.711], [5.122, 7.807, 13.951], [5.48, 6.132, 21.849], [2.951, 2.634, 21.652], [0.559, 0.88, 23.665], [2.951, 6.136, 21.652], [0.882, 6.57, 16.73], [8.249, 4.384, 23.613], [7.473, 2.994, 15.687], [1.704, 6.13, 23.24], [5.808, 4.384, 23.663], [0.229, 9.632, 21.852], [4.166, 0.713, 19.882], [6.954, 6.132, 23.24], [1.704, 2.631, 23.239], [6.039, 7.379, 16.565], [6.953, 2.632, 23.24], [0.559, 4.381, 23.667], [3.0, 4.383, 23.608], [4.127, 7.871, 19.984], [9.156, 7.856, 19.935], [8.201, 2.634, 21.655], [2.908, 9.591, 19.528], [9.478, 0.894, 20.022], [3.001, 7.884, 23.611], [9.617, 7.881, 22.14], [4.368, 4.384, 22.135], [9.477, 4.384, 20.063], [6.306, 9.4, 18.645], [4.147, 0.918, 16.55], [2.72, 6.151, 19.489], [0.229, 6.131, 21.853], [7.52, 3.083, 13.518], [8.85, 4.723, 15.477], [7.032, 1.216, 19.414], [0.228, 2.631, 21.854], [3.518, 2.526, 15.428], [1.504, 7.906, 19.251], [4.831, 2.792, 18.125], [0.561, 7.881, 23.664], [1.706, 9.63, 23.238], [9.617, 4.381, 22.14], [6.546, 4.67, 16.666], [8.25, 7.883, 23.614], [8.25, 0.882, 23.612], [9.074, 3.0, 17.576], [5.583, 0.83, 17.983], [4.368, 0.884, 22.136], [8.156, 5.896, 19.67], [5.479, 9.634, 21.849], [0.671, 9.269, 16.791], [8.201, 6.135, 21.654], [4.072, 4.564, 19.968], [0.767, 7.868, 15.374], [5.529, 2.735, 15.032], [0.97, 7.267, 13.685], [9.197, 7.762, 15.879], [2.275, 0.966, 14.888], [8.696, 10.086, 15.648], [6.962, 9.727, 14.485], [3.998, 6.198, 17.831], [6.375, 6.567, 19.059], [2.213, 3.171, 16.837], [0.302, 4.372, 17.068], [2.653, 0.371, 12.58], [4.043, 6.769, 15.374], [2.807, 2.619, 19.079], [2.628, 8.451, 15.407], [3.552, 2.615, 13.272], [9.082, 1.651, 14.71], [1.764, 4.109, 12.304], [5.317, 7.878, 18.181], [5.715, 1.95, 12.824], [1.541, 4.675, 18.974]]}, "notes_on_the_results": {"known_limit": "Where our DFT code holds a lanthanide's 4f shell in the core, it uses pslibrary's PAW files with an added f projector. That projector was set by agreement with VASP, so a repeat in VASP isn't wholly independent. "}, "run_times": ["melt and quench of 2 cells with the learned potential PET-MAD, 64 runs (165 atoms): 2,053 to 5,616 s each on 4 vCPUs (AMD EPYC, Intel Xeon).", "r²SCAN relaxation in our DFT code, 128 runs (165 atoms): 130 to 933 s each on 16 vCPUs (AMD EPYC, Intel Xeon).", "HSE06 single point in our DFT code, 4 runs (165 atoms): 661 to 766 s each on 16 vCPUs (AMD EPYC)."]}